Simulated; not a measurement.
{"formula": "CaGa2O4", "space_group": "P2_1/c", "property": "surface energy and band edges", "of": {"face": "(0 1 0)", "terminations": ["Ca, with Ca2O4 at 0.33 Å beneath it as cut", "O, with Ga at 0.48 Å, GaO2 at 0.66 Å, Ga2O2 at 0.90 Å, O at 1.19 Å, O at 1.69 Å, Ga2O2 at 1.99 Å, GaO2 at 2.23 Å, Ga at 2.41 Å, O at 2.89 Å, Ca at 3.32 Å and Ca2O4 at 3.64 Å beneath it as cut"]}, "method": {"name": "r²SCAN on a slab", "program": "dft"}, "notes": ["The slab's two sides differ, so its energy and stress are their means, and any pair of numbers is in the order of the terminations.", "The slab is bare and stoichiometric. A learned potential (PET-OMat) chose its cut and starting positions, from which r²SCAN relaxed it, with its middle held.", "The remaining notes are on the crystal's structure and ground state.", "The gap in r²SCAN is typically 20 to 30% too narrow, by our tests."], "caution": "Some of these results are doubtful; see the notes after them.", "values": {"mean_surface_energy_J_per_m2": null, "ionisation_energy_eV": null, "electron_affinity_eV": null}, "structure": {"cell": {"a": 7.967, "b": 8.807, "c": 10.588, "beta": 94.86}, "sites": [["Ca", "4e", -0.0009, 0.2127, 0.1297], ["Ca", "4e", 0.4615, 0.236, 0.1468], ["Ga", "4e", 0.1749, 0.554, 0.1392], ["Ga", "4e", 0.2356, 0.059, 0.3698], ["Ga", "4e", 0.2898, 0.6096, 0.6177], ["Ga", "4e", 0.3011, 0.0951, 0.8907], ["O", "4e", 0.029, 0.5285, 0.825], ["O", "4e", 0.1362, 0.7426, 0.0702], ["O", "4e", 0.2085, 0.0703, 0.044], ["O", "4e", 0.2317, 0.2454, 0.2856], ["O", "4e", 0.2753, 0.0848, 0.5411], ["O", "4e", 0.2752, 0.587, 0.303], ["O", "4e", 0.3723, 0.5633, 0.7819], ["O", "4e", 0.4871, 0.6639, 0.5525]], "relaxed_in": "r²SCAN", "starting_structure": "a measured one from the Crystallography Open Database", "slab": {"atoms": 168, "thickness_A": 26.4, "surface_cell": {"a": 7.97, "b": 10.59, "gamma": 85.1}}}, "ground_state": {"method": "r²SCAN", "program": "dft", "energy_above_hull_meV_per_atom": 1, "magnetic_order": "none"}, "notes_on_the_results": {"notes": ["More than 3.5 Å below the face, neighbouring atoms move 1.0 Å against each other as the slab relaxes, so it may no longer be a piece of this crystal. So its figures are unreliable, and none is given as a value.", "The cut breaks 10.7 Ca–O (2.27 to 2.96 Å) and 4.8 Ga–O (1.83 to 1.87 Å) bonds per nm², besides 2.4 Ca–O (3.04 to 3.11 Å) contacts, for the two new faces together."], "on_the_method": {"known_error": "None applies, since it gives no value."}}, "run_times": {"this_property": ["The learned potential PET-OMat, first guess at the structure, which DFT may not use (56 atoms): 16 s on 4 vCPUs (AMD EPYC).", "The learned potential PET-OMat, screening and relaxations of candidate slabs, 4 runs: from 2.5 min (at most 128 atoms, 1 face) to 17 min (at most 200 atoms, 5 faces) on 16 vCPUs, summing to 35 min.", "r²SCAN relaxation in a fixed cell, 10 runs (cell with vacuum): from 33 s (56 atoms, 6 k-points, 6 steps) to 5.3 min (168 atoms, 6 k-points, 9 steps) on 16 vCPUs, summing to 21 min.", "r²SCAN single point (112 atoms, 6 k-points, cell with vacuum): 4 s on one H100 GPU.", "r²SCAN single point, 2 runs (56 atoms): 49 s (24 k-points) and 74 s (4 k-points, cell with vacuum) on 4 vCPUs.", "r²SCAN single point, 15 runs: from 13 s (56 atoms, 18 k-points) to 2.6 min (112 atoms, 9 k-points, cell with vacuum) on 16 vCPUs, summing to 17 min.", "r²SCAN single point with band energies, 6 runs: from 9 s (56 atoms, 12 k-points, bands at 1 k-point) to 6.0 min (168 atoms, 6 k-points, bands at 14 k-points, cell with vacuum) on 16 vCPUs (Intel Xeon), summing to 23 min.", "r²SCAN single point with band energies (56 atoms, 8 k-points, bands at 1 k-point): 27 s on 4 vCPUs (Intel Xeon).", "HSE06 single point (56 atoms, 8 k-points): 26 s on 32 vCPUs (AMD EPYC).", "HSE06 single point, 4 runs (4 k-points, cell with vacuum): from 81 s (56 atoms) to 5.7 min (112 atoms) on 16 vCPUs (Intel Xeon), summing to 14 min.", "Together these used 30 vCPU-hours and 4 s of an H100.", "These runs were for 5 cuts of its faces together."]}}